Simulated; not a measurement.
{"formula": "Na4BiIn3S8", "space_group": "R-3m", "property": "relaxed structure and formation energy", "method": {"name": "r²SCAN", "program": "dft", "known_error": "On compounds other than oxides and halides in our tests, it missed measured formation enthalpies by 0.06 eV per atom and volumes by 1.6% on average. Its competing phases and elements may have used any of our builds. Put on one zero, their energies agreed within 0.13 meV per atom in nine of ten, but about one magnetic run in fifty ended in another state."}, "notes": ["A learned potential took the relaxation's first steps, and DFT finished it. No distortion of lower symmetry was looked for, except any that an order of spins or orbitals brings, so the crystal may be unstable against one.", "The values with spin–orbit coupling rest on a further run, with no atom moved. All the others leave it out. In our tests on four compounds of Pb, formation energies lay 0.12 eV per atom below measured enthalpies on average without the coupling, and 0.03 below with it.", "The hull is built from a list of measured and predicted phases of these elements, in the same method. Most of those were relaxed by a learned potential and then loosely by DFT, which in a few left the potential's cell as it was.", "Without spin–orbit coupling, which lowers free atoms of Tl, Pb, Bi and Po, the cohesive energy is too high.", "A label such as Na1 counts that element's sites, in the structure's order.", "Our list of phases has no other structure of this formula, so none was compared."], "caution": "Some of these results are doubtful; see the notes after them.", "values": {"formation_energy_eV_per_atom": -1.035, "energy_above_hull_meV_per_atom": 15, "cohesive_energy_eV_per_atom": 3.37, "band_gap_eV": 1.64, "density_g_per_cm3": 4.3, "volume_Å3_per_atom": 21.77, "magnetic_order": "none", "formation_energy_with_spin_orbit_eV_per_atom": -1.011, "band_gap_with_spin_orbit_eV": 1.61, "dimensions_of_bonding": 3, "is_polar": false, "nearest_neighbours_Å": {"In–S": 2.66, "Bi–S": 2.78, "Na–S": 2.82}, "neighbours": {"Na1": "6 S at 2.82 Å [NaS₆ octahedron, angles 83 to 97°]", "Na2": "6 S at 2.93 Å [NaS₆ octahedron, angles 83 to 97°]", "Bi": "6 S at 2.78 Å [BiS₆ octahedron, angles 87 to 93°]", "In": "6 S (4 at 2.66 and 2 at 2.67 Å) [InS₆ octahedron, angles 87 to 93°]", "S1": "3 In at 2.67 Å and 3 Na at 2.93 Å", "S2": "2 In at 2.66 Å, 1 Bi at 2.78 Å and 3 Na (1 at 2.82 and 2 at 2.93 Å)"}, "shortest_distances_of_other_pairs_Å": {"Na–Na": 3.88, "Bi–In": 3.88, "In–In": 3.88}, "lowest_mixture_of_other_formulas": [{"formula": "NaInS2", "space_group": "R-3m", "share_of_atoms": 0.75, "formation_energy_eV_per_atom": -1.107, "structure_is_from": "the Materials Project"}, {"formula": "NaBiS2", "space_group": "R-3m", "share_of_atoms": 0.25, "formation_energy_eV_per_atom": -0.878, "structure_is_from": "the Materials Project"}], "energy_above_that_mixture_meV_per_atom": 15}, "structure": {"cell": {"a": 7.765, "c": 20.01}, "sites": [["Na", "3a", 0, 0, 0], ["Na", "9e", 0.5, 0, 0], ["Bi", "3b", 0, 0, 0.5], ["In", "9d", 0.5, 0, 0.5], ["S", "6c", 0, 0, 0.2393], ["S", "18h", 0.1595, 0.8405, 0.0912]], "relaxed_in": "r²SCAN", "before_relaxation": {"source": "a calculated one from the Alexandria database", "space_group": "R-3m", "cell": {"a": 7.822, "c": 20.201}, "sites": [["Na", "3a", 0, 0, 0], ["Na", "9e", 0.5, 0, 0], ["Bi", "3b", 0, 0, 0.5], ["In", "9d", 0.5, 0, 0.5], ["S", "6c", 0, 0, 0.2391], ["S", "18h", 0.1597, 0.8403, 0.0913]]}}, "notes_on_the_results": {"notes": ["Through its 6 S, Na1 shares edges with 6 Na and 6 In, and corners with 6 Bi. Through its 6 S, Na2 shares edges with 6 Na, 2 Bi and 4 In, and corners with 6 In. Through its 6 S, Bi shares edges with 6 Na and 6 In, and corners with 6 Na. Through its 6 S, In shares edges with 6 Na, 2 Bi and 4 In, and corners with 6 Na.", "The formation energy is relative to bcc Na, rhombohedral Bi, tetragonal In and orthorhombic S₈.", "No moments survive from a start with parallel spins.", "Whether the band gap is direct is left open, since the calculated cell is nearly 4 copies of a smaller one, whose bands it folds together.", "Spin–orbit coupling narrows the gap in r²SCAN little, if at all. In our tests on such compounds of Pb, Bi or Po, that gap was typically 20 to 30% narrower than HSE06's, which may itself be too wide."]}, "run_times": {"relaxation_and_ground_state": ["The learned potential PET-MAD, first guess at the structure, which DFT may not use (16 atoms): 9 s on 4 vCPUs (Intel Xeon).", "r²SCAN single point, 3 runs (16 atoms): from 7 s (16 k-points) to 13 s (5×5×5 k-mesh) on 4 vCPUs (Intel Xeon), summing to 33 s.", "r²SCAN relaxation (16 atoms, 3×3×3 k-mesh, 3 steps): 11 s on 4 vCPUs (AMD EPYC).", "r²SCAN single point with band energies (16 atoms, 3×3×3 k-mesh, bands at 39 k-points): 9 s on 16 vCPUs (Intel Xeon).", "r²SCAN single point with band energies, 2 runs (16 atoms, 3×3×3 k-mesh): 10 s (bands at 15 k-points) and 12 s (bands at 21 k-points) on 4 vCPUs (Intel Xeon).", "r²SCAN+SOC single point with band energies (16 atoms, 16 k-points, bands at 11 k-points): 13 s on 16 vCPUs (Intel Xeon).", "Together these used 11 vCPU-minutes."]}}